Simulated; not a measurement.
{"formula": "SrBe2F6", "space_group": "C2/c", "property": "electric field gradients and quadrupole couplings", "method": {"name": "r²SCAN", "program": "dft", "known_error": "In our tests on 74 crystals, 83 quadrupole couplings of various elements lay typically 10% from the measured ones, and within 25% four times in five, though small ones can be far off."}, "notes": ["The gradients are for atoms at rest. Vzz is the tensor's principal value of largest size. A coupling is the size of eQVzz/h, for the isotope's tabulated quadrupole moment Q (Stone, IAEA, INDC(NDS)-0833, 2021). A site's number counts its element's sites in the structure's order.", "The remaining notes are on the crystal's structure and ground state.", "The gap of a halide in r²SCAN is typically 25 to 35% too narrow, by our tests."], "caution": "Some of these results are doubtful; see the notes after them.", "structure": {"cell": {"a": 11.274, "b": 9.219, "c": 4.852, "beta": 125.36}, "sites": [["Sr", "4e", 0, 0.1854, 0.25], ["Be", "8f", 0.1974, 0.4326, 0.0198], ["F", "8f", 0.139, 0.0431, 0.7749], ["F", "8f", 0.1329, 0.4386, 0.628], ["F", "8f", 0.1582, 0.2947, 0.1161]], "relaxed_in": "r²SCAN", "starting_structure": "a calculated one from the Alexandria database"}, "values": {"sites": {"Sr": {"Vzz_1e21_V_per_m2": 4.33, "asymmetry": 0.44, "isotope": "87Sr", "quadrupole_coupling_size_MHz": 31.9, "highest_NQR_line_MHz": 5.23}, "Be": {"Vzz_1e21_V_per_m2": -0.31, "asymmetry": 0.56, "Vzz_axis": "at 30° to its shortest bond (to F)", "isotope": "9Be", "quadrupole_coupling_size_MHz": 0.401, "highest_NQR_line_MHz": 0.211}, "F1": {"Vzz_1e21_V_per_m2": 6.32, "asymmetry": 0.84}, "F2": {"Vzz_1e21_V_per_m2": -7.63, "asymmetry": 0.96}, "F3": {"Vzz_1e21_V_per_m2": 6.06, "asymmetry": 0.32}}}, "ground_state": {"method": "r²SCAN", "program": "dft", "energy_above_hull_meV_per_atom": 55, "magnetic_order": "none"}, "notes_on_the_results": {"notes": ["Where the asymmetry is near 1, Vzz's sign and axis say little.", "The remaining notes are on the crystal's structure and ground state.", "The crystal's relaxation moved far from the starting structure."]}, "run_times": {"this_property": ["r²SCAN single point with electric field gradients (18 atoms, 196 k-points): 7 s on 16 vCPUs (Intel Xeon)."]}}